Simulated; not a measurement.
{"formula": "NdAgPb", "space_group": "P6_3mc", "property": "surface energy and work function", "of": {"face": "(0 0 0 1)", "terminations": ["Ag, with Pb at 0.71 Å beneath it as cut", "Nd, with Pb at 1.69 Å beneath it as cut"]}, "method": {"name": "r²SCAN on a slab", "program": "our DFT code", "known_error": "In our r²SCAN tests, work functions were 0.2 eV too low on average and up to 0.7 (37 faces of 16 crystals), and five elements' mean surface energies within 21% of measurement; compounds' are untested."}, "notes": ["The surface stress is rough: in our test on one face of a metal, it went from 0.8 to 1.9 N/m with the mesh and the thickness.", "The cut breaks 14.7 Nd–Ag (3.16 Å), 14.7 Nd–Pb (3.55 Å), 4.9 Ag–Pb (3.16 Å) and 4.9 Nd–Nd (3.87 Å) bonds per nm², for the two new faces together.", "The slab's two sides differ, so its energy and stress are their means, and any pair of numbers is in the order of the terminations.", "The slab is bare and stoichiometric. A learned potential (PET-OMat) chose its cut and starting positions, from which r²SCAN relaxed it, with its middle held. A reconstruction may have been missed, and no other thickness was tried.", "The values leave out spin–orbit coupling.", "The remaining notes are on the crystal's structure and ground state.", "Nd is calculated as trivalent, with its 4f electrons held in the core, so their moment and levels are left out. Its PAW file is pslibrary's, regenerated with an added f projector that was set by agreement with VASP.", "The ground state's values with spin–orbit coupling are our DFT code's without it, plus the changes that VASP finds in r²SCAN, since our DFT code can't add it with our PAW files that hold 4f electrons in the core."], "values": {"mean_surface_energy_J_per_m2": 1.19, "work_function_eV": [4.74, 2.91], "mean_tensile_surface_stress_averaged_over_directions_N_per_m": 0.1, "outer_atoms_move_out_from_slab_middle_A": [{"Ag": -0.52}, {"Nd": -0.18}]}, "structure": {"cell": {"a": 4.853, "c": 7.733}, "sites": [["Nd", "2a", 0, 0, 0], ["Ag", "2b", "1/3", "2/3", 0.1899], ["Pb", "2b", "1/3", "2/3", 0.7815]], "relaxed_in": "r²SCAN", "starting_structure": "a calculated one from the Materials Project", "slab": {"atoms": 12, "thickness_A": 15.5, "surface_cell": {"a": 4.85, "b": 4.85, "gamma": 120.0}}}, "ground_state": {"method": "r²SCAN", "program": "our DFT code", "energy_above_hull_meV_per_atom": 0, "magnetic_order_without_4f_moments": "none"}, "notes_on_the_results": {"notes": ["Another cut of this face gives 1.14 J/m², as the mean of its two sides."]}, "run_times": {"this_property": ["The learned potential PET-OMat, first guess at the structure, which DFT may not use (6 atoms): 7 s on 4 vCPUs (AMD EPYC).", "The learned potential PET-OMat, screening and relaxations of candidate slabs, 3 runs (at most 112 atoms): from 33 s (1 face) to 2.5 min (12 faces) on 16 vCPUs, summing to 3.7 min.", "Our DFT code, r²SCAN relaxation in a fixed cell, 6 runs (cell with vacuum): from 14 s (12 atoms, 64 k-points, 5 steps) to 3.6 min (60 atoms, 16 k-points, 5 steps) on 16 vCPUs (AMD EPYC), summing to 8.3 min.", "Our DFT code, r²SCAN single point, 7 runs: from 31 s (12 atoms, 756 k-points) to 4.7 min (60 atoms, 30 k-points, cell with vacuum) on 16 vCPUs (AMD EPYC), summing to 11 min.", "Our DFT code, r²SCAN single point, 4 runs: from 31 s (6 atoms, 1,296 k-points) to 3.1 min (6 atoms, 1,380 k-points) on 4 vCPUs (Intel Xeon), summing to 6.7 min.", "Together these used 6.5 vCPU-hours.", "These runs were for 6 cuts of its faces together."]}}